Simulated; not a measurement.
{"formula": "LaYSi", "space_group": "I4/mmm", "property": "relaxed structure and formation energy", "method": {"name": "r²SCAN", "program": "dft", "known_error": "On alloys and other crystals with few anions or none in our tests, it missed measured formation enthalpies by 0.05 eV per atom and volumes by 1.5% on average. Its competing phases and elements may have used any of our builds. Put on one zero, their energies agreed within 0.13 meV per atom in nine of ten, but about one magnetic run in fifty ended in another state."}, "notes": ["A learned potential took the relaxation's first steps, and DFT finished it. No distortion of lower symmetry was looked for, except any that an order of spins or orbitals brings, so the crystal may be unstable against one.", "The hull is built from a list of measured and predicted phases of these elements, in the same method. Most of those were relaxed by a learned potential and then loosely by DFT, which in a few left the potential's cell as it was.", "In our tests the cohesive energies of 22 transition metals missed by 0.4 eV per atom on average, and a compound carries its elements' errors in proportion.", "The states at the Fermi level are averaged over about 0.1 eV.", "The formation energy is relative to double hcp La, hcp Y (ferromagnetic in r²SCAN, unlike the real metal; the moments lower that metal by about 40 meV per Y atom) and diamond Si.", "Our list of phases has no other structure of this formula, so none was compared.", "r²SCAN can give a metal moments that are too large, or that the real one lacks, and can choose the wrong order."], "structure": {"cell": {"a": 4.522, "c": 16.634}, "sites": [["La", "4e", 0, 0, 0.1812], ["Y", "4c", 0, 0.5, 0], ["Si", "4e", 0, 0, 0.3754]], "relaxed_in": "r²SCAN", "before_relaxation": {"source": "a guess, made by putting other elements into another crystal's structure, and relaxing or resizing it with learned potentials", "space_group": "I4/mmm", "cell": {"a": 4.532, "c": 16.285}, "sites": [["La", "4e", 0, 0, 0.1815], ["Y", "4c", 0, 0.5, 0], ["Si", "4e", 0, 0, 0.3747]]}}, "values": {"formation_energy_eV_per_atom": -0.625, "energy_above_hull_meV_per_atom": 35, "cohesive_energy_eV_per_atom": 4.86, "band_gap_eV": 0.0, "states_at_fermi_level_per_eV_per_atom": 0.64, "unenhanced_sommerfeld_coefficient_mJ_per_K2_per_mol_of_atoms": 1.51, "density_g_per_cm3": 5.0, "volume_Å3_per_atom": 28.34, "magnetic_order": "ferromagnetic", "kind_of_order_is_decided_in_this_method": true, "net_moment_μB_per_formula_unit": 0.94, "dimensions_of_bonding": 3, "is_polar": false, "nearest_neighbours_Å": {"Y–Si": 3.07, "La–Si": 3.23}, "neighbours": {"La": "5 Si (1 at 3.23 and 4 at 3.33 Å), 4 Y at 3.77 Å and 4 La at 3.93 Å", "Y": "4 Si at 3.07 Å, 4 Y at 3.20 Å and 4 La at 3.77 Å", "Si": "4 Y at 3.07 Å and 5 La (1 at 3.23 and 4 at 3.33 Å)"}, "lowest_mixture_of_other_formulas": [{"formula": "La2YSi2", "space_group": "P4/mbm", "share_of_atoms": 0.476, "formation_energy_eV_per_atom": -0.759, "structure_is_by_analogy": true}, {"formula": "Y5Si3", "space_group": "P6_3/mcm", "share_of_atoms": 0.381, "formation_energy_eV_per_atom": -0.784, "structure_is_from": "the Materials Project"}, {"formula": "La", "share_of_atoms": 0.143}], "energy_above_that_mixture_meV_per_atom": 35}, "notes_on_the_results": {"notes": ["The relaxed crystal is itself among the listed phases, one built by analogy with a form of LaScSi."]}, "run_times": {"relaxation_and_ground_state": ["The learned potential PET-MAD, first guess at the structure, which DFT may not use (6 atoms): 9 s on 4 vCPUs (AMD EPYC).", "r²SCAN single point, 11 runs: from 8 s (6 atoms, 243 k-points, light settings) to 37 s (6 atoms, 243 k-points, spin-polarised, light settings) on 4 vCPUs (AMD EPYC), summing to 3.5 min.", "r²SCAN single point, 4 runs (12 atoms, spin-polarised): from 15 s (144 k-points, light settings) to 1.9 min (256 k-points) on 16 vCPUs, summing to 2.7 min.", "r²SCAN relaxation, 2 runs (spin-polarised): 8 s (6 atoms, 243 k-points, 5 steps) and 26 s (12 atoms, 128 k-points, 4 steps) on 16 vCPUs (AMD EPYC).", "r²SCAN single point with band energies (6 atoms, 512 k-points, bands at 157 k-points, spin-polarised): 14 s on 16 vCPUs (AMD EPYC).", "Together these used 71 vCPU-minutes."]}}